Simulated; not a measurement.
{"formula": "Y12Co5Sn", "space_group": "Immm", "property": "magnetic ground state among collinear orders", "method": {"name": "r²SCAN", "program": "dft", "known_error": "On metals of V to Ni other than oxides and halides in our tests, it told rightly whether a magnet has a net moment or is an antiferromagnet in 82 of 96, made strong magnets' net moments 14% too large on average, and gave moments to 13 of 22 that have no magnetic order. Its competing phases and elements may have used any of our builds. Put on one zero, their energies agreed within 0.13 meV per atom in nine of ten, but about one magnetic run in fifty ended in another state."}, "notes": ["The moments are spins alone, and a site's is that within a sphere whose radius is about 0.4 of its atom's shortest bond.", "A label such as Y1 counts that element's sites, in the structure's order.", "The values with spin–orbit coupling rest on a further run, with no atom moved and the spins started along c. All the others leave it out.", "Plain r²SCAN's moments in the antiferromagnetic metals that we tested were about right where the measured ones are large, but 1 to 2 μB too high where those are about 2 μB or less. Plain r²SCAN also gives moments, small or large, to many metals that have no magnetic order."], "caution": "Some of these results are doubtful; see the notes after them.", "values": {"magnetic_order": "antiferromagnetic", "kind_of_order_is_decided_in_this_method": true, "net_moment_μB_per_formula_unit": 0.0, "site_moments_μB": {"Y1": [0.15, -0.15], "Y2": [0.09, -0.09], "Y3": [0.03, -0.03], "Co1": [1.51, -1.51], "Co2": [1.0, -1.0], "Co3": [1.0, -1.0]}, "with_spin_orbit": {"sizes_of_spin_moments_μB": {"Co": {"from": 0.99, "to": 1.5}}}, "without_it_on_the_same_k_points": {"sizes_of_spin_moments_μB": {"Co": {"from": 1.0, "to": 1.51}}}, "list_of_orders": [{"order": "the ground state's order (spins opposed in none of the Co3–Co3 pairs at 2.16 Å, none of the Co1–Co2 pairs at 3.65 Å, none of the Co2–Co3 pairs at 4.03 Å and all of the Co1–Co3 pairs at 4.85 Å)", "energy_meV_per_magnetic_atom": -8.2}, {"order": "spins opposed in none of the Co3–Co3 pairs at 2.16 Å, none of the Co1–Co2 pairs at 3.65 Å, all of the Co2–Co3 pairs at 4.03 Å and all of the Co1–Co3 pairs at 4.85 Å", "energy_meV_per_magnetic_atom": -4.1}, {"order": "parallel spins on Co1, Co2 and Co3", "energy_meV_per_magnetic_atom": 0}, {"order": "spins opposed in all of the Co3–Co3 pairs at 2.16 Å, none of the Co1–Co2 pairs at 3.65 Å, all of the Co2–Co3 pairs at 4.03 Å and half of the Co1–Co3 pairs at 4.85 Å (0.2 to 1.5 μB on Co)", "energy_meV_per_magnetic_atom": 7.3}]}, "structure": {"cell": {"a": 9.458, "b": 9.548, "c": 9.903}, "sites": [["Y", "8l", 0, 0.1966, 0.2126], ["Y", "8m", 0.304, 0, 0.3144], ["Y", "8n", 0.2892, 0.1835, 0], ["Co", "2a", 0, 0, 0], ["Co", "4g", 0, 0.3822, 0], ["Co", "4j", 0.5, 0, 0.1092], ["Sn", "2c", 0.5, 0.5, 0]], "relaxed_in": "r²SCAN", "starting_structure": "a calculated one from the Alexandria database"}, "ground_state": {"method": "r²SCAN", "program": "dft", "energy_above_hull_meV_per_atom": 0}, "notes_on_the_results": {"notes": ["By their coarse meshes of k-points, the list's energies can be several meV off.", "Spins are parallel out to 4.03 Å, and opposed in all of the Co1–Co3 pairs at 4.85 Å and in none of the Co1–Co2 pairs at 5.90 Å. The spins form alternating (100) layers, 4.7 Å apart.", "This is the lowest state found from 23 collinear starts. The list's distances and energies, per Co, are from rougher runs with fewer k-points, on the structure relaxed from parallel spins. With the full k-points, and relaxed only where that promised a gain, this state lies 8.9 meV per Co below the state whose large Co spins are parallel. Relaxing this order promised next to no gain, so its structure is the one to which the parallel start relaxed. The list leaves out further states, from +11.1 up."]}}